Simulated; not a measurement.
{"formula": "CsMg3ZnP3", "space_group": "Pmm2", "property": "spin–orbit splittings at the band edges", "method": {"name": "r²SCAN with spin–orbit coupling", "program": "dft", "known_error": "In our tests on 11 semiconductors with no atom heavier than tellurium, r²SCAN's split-off energies were typically 5% under the measured ones (in Carrier and Wei, arXiv:cond-mat/0403409), while its gaps are usually too narrow, and its spin splittings have had only one test against measurement (Sakano et al., arXiv:1205.3005)."}, "notes": ["The bands, and so the gap, were made self-consistent with spin–orbit coupling, with no atom moved.", "Coordinates of k are in the reciprocal axes of the conventional cell.", "The remaining notes are on the crystal's structure and ground state.", "The gap in r²SCAN is typically 20 to 30% too narrow, by our tests."], "structure": {"cell": {"a": 4.209, "b": 4.37, "c": 10.534}, "sites": [["Cs", "1a", 0, 0, 0], ["Mg", "1b", 0, 0.5, 0.3535], ["Mg", "1c", 0.5, 0, 0.3421], ["Mg", "1c", 0.5, 0, 0.65], ["Zn", "1b", 0, 0.5, 0.6593], ["P", "1a", 0, 0, 0.501], ["P", "1d", 0.5, 0.5, 0.2252], ["P", "1d", 0.5, 0.5, 0.7709]], "relaxed_in": "r²SCAN", "starting_structure": "a calculated one from the Open Quantum Materials Database"}, "values": {"r²SCAN_gap_without_the_coupling_eV": 1.67, "r²SCAN_gap_with_the_coupling_eV": 1.66, "valence_top_at": "near k = (0.08, 0.08, 0)", "conduction_bottom_at": "zone-boundary point k = (0.5, 0.5, 0)", "valence_spin_splitting_meV": 12, "valence_spin_splitting_coefficient_α_eV_Å": 0.42, "conduction_spin_splitting_meV": 0, "conduction_spin_splitting_coefficient_α_eV_Å": "under 0.05"}, "ground_state": {"method": "r²SCAN", "program": "dft", "energy_above_hull_meV_per_atom": 7, "magnetic_order": "none"}, "notes_on_the_results": {"notes": ["Without the coupling, the valence edge at Γ has three levels within 160 meV. With it, the second pair of levels there lies 40 meV lower than the first, and the third 180 meV lower. The closest fit to one threefold level has a split-off energy of 64 meV. That doesn't count as a value, since unrelated levels can fit an energy so far under their spread by chance.", "Without the coupling, the conduction edge isn't a threefold level that lies clear of the other bands, so it gets no split-off energy.", "Spins at the valence edge: the band's two branches lie 12 meV apart. The edge lies 0.173 Å⁻¹ from Γ, where time reversal makes them meet, and 3.9 meV higher than the band there. Near Γ they part by 2αk, with a linear coefficient α of 0.42 eV Å along [1 0 0] and next to nothing across it. The edge's offset is partly in a direction with less splitting, and parts the levels only as 0.124 Å⁻¹ would at the largest α. The spins keep mostly to one axis, along [0 1 0]. Their component along it makes up 100% of their squared length, with each direction of k weighted by its splitting squared. Rashba's pattern makes up 52% of the spins' squared length, with the same weights.", "Spins at the conduction edge: the band's two branches lie within 1 meV of each other. Near the zone-boundary point k = (0.5, 0.5, 0) they have no splitting that is linear in k, or one with a coefficient under 0.05 eV Å. The fit gives about 0.019, which is too small to be resolved here."]}, "run_times": {"this_property": ["r²SCAN+SOC single point with band energies (8 atoms, 60 k-points, with a search for the band edges over many further k-points): 23 s on 16 vCPUs (Intel Xeon)."]}}